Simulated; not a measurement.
{"formula": "CsLiCdP2O7", "space_group": "Pmc2_1", "property": "spin–orbit splittings at the band edges", "method": {"name": "r²SCAN with spin–orbit coupling", "program": "dft", "known_error": "In our tests on 11 semiconductors with no atom heavier than tellurium, r²SCAN's split-off energies were typically 5% under the measured ones (in Carrier and Wei, arXiv:cond-mat/0403409), while its gaps are usually too narrow, and its spin splittings have had only one test against measurement (Sakano et al., arXiv:1205.3005)."}, "notes": ["The bands, and so the gap, were made self-consistent with spin–orbit coupling, with no atom moved.", "Coordinates of k are in the reciprocal axes of the conventional cell.", "The remaining notes are on the crystal's structure and ground state.", "The gap in r²SCAN is typically 20 to 30% too narrow, by our tests."], "values": {"r²SCAN_gap_without_the_coupling_eV": 4.48, "r²SCAN_gap_with_the_coupling_eV": 4.48, "valence_top_at": "zone-boundary point k = (0, 0.5, 0)", "conduction_bottom_at": "Γ", "valence_spin_splitting_meV": 0, "valence_spin_splitting_coefficient_α_eV_Å": "under 0.05", "conduction_spin_splitting_meV": 0, "conduction_spin_splitting_coefficient_α_eV_Å": "under 0.05"}, "structure": {"cell": {"a": 12.69, "b": 5.341, "c": 10.612}, "sites": [["Cs", "2a", 0, 0.0204, 0], ["Cs", "2b", 0.5, 0.4758, 0.2561], ["Li", "4c", 0.25, 0.479, 0.0134], ["Cd", "4c", 0.249, 0.0845, 0.7238], ["P", "4c", 0.1178, 0.4683, 0.2558], ["P", "4c", 0.3817, 0.0122, 0.498], ["O", "2a", 0, 0.4534, 0.8007], ["O", "2b", 0.5, 0.0637, 0.0414], ["O", "4c", 0.1202, 0.1848, 0.2571], ["O", "4c", 0.1379, 0.4106, 0.6278], ["O", "4c", 0.1894, 0.4064, 0.8527], ["O", "4c", 0.3123, 0.1735, 0.0694], ["O", "4c", 0.3594, 0.2746, 0.5469], ["O", "4c", 0.379, 0.0144, 0.8558]], "relaxed_in": "r²SCAN", "starting_structure": "a calculated one from the Materials Cloud three-dimensional crystals database, as copied in the data set Massive Atomic Diversity"}, "ground_state": {"method": "r²SCAN", "program": "dft", "energy_above_hull_meV_per_atom": 0, "magnetic_order": "none"}, "notes_on_the_results": {"notes": ["Without the coupling, neither edge is a threefold level that lies clear of the other bands, so no split-off energy is given.", "Spins at the valence edge: the band's two branches lie within 1 meV of each other. Near the zone-boundary point k = (0, 0.5, 0) they have no splitting that is linear in k, or one with a coefficient under 0.05 eV Å. The fit gives about 0.012, which is too small to be resolved here.", "Spins at the conduction edge: the band's two branches lie within 1 meV of each other. Near Γ they have no splitting that is linear in k, or one with a coefficient under 0.05 eV Å. The fit gives about 0.007, which is too small to be resolved here."]}, "run_times": {"this_property": ["r²SCAN+SOC single point with band energies (48 atoms, 16 k-points, with a search for the band edges over many further k-points): 6.4 min on 16 vCPUs (AMD EPYC)."]}}